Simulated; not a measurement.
{"formula": "Mg3Ni2Si", "space_group": "Fd-3m", "property": "relaxed structure and formation energy", "method": {"name": "r²SCAN", "program": "dft", "known_error": "On alloys and other crystals with few anions or none in our tests, it missed measured formation enthalpies by 0.05 eV per atom and volumes by 1.5% on average. Its competing phases and elements may have used any of our builds. Put on one zero, their energies agreed within 0.13 meV per atom in nine of ten, but about one magnetic run in fifty ended in another state."}, "notes": ["A learned potential took the relaxation's first steps, and DFT finished it. No distortion of lower symmetry was looked for, except any that an order of spins or orbitals brings, so the crystal may be unstable against one.", "The hull is built from a list of measured and predicted phases of these elements, in the same method. Most of those were relaxed by a learned potential and then loosely by DFT, which in a few left the potential's cell as it was.", "In our tests the cohesive energies of 22 transition metals missed by 0.4 eV per atom on average, and a compound carries its elements' errors in proportion.", "The states at the Fermi level are averaged over about 0.1 eV.", "The formation energy is relative to hcp Mg, ferromagnetic fcc Ni and diamond Si.", "Our list of phases has no other structure of this formula, so none was compared."], "values": {"formation_energy_eV_per_atom": -0.362, "energy_above_hull_meV_per_atom": 0, "cohesive_energy_eV_per_atom": 3.55, "band_gap_eV": 0.0, "states_at_fermi_level_per_eV_per_atom": 0.42, "unenhanced_sommerfeld_coefficient_mJ_per_K2_per_mol_of_atoms": 1.0, "density_g_per_cm3": 4.09, "volume_Å3_per_atom": 14.76, "magnetic_order": "none", "dimensions_of_bonding": 3, "is_polar": false, "nearest_neighbours_Å": {"Ni–Si": 2.41, "Mg–Ni": 2.71}, "neighbours": {"Mg": "4 Ni (2 at 2.71 and 2 at 2.81 Å), 2 Si at 2.82 Å and 8 Mg (4 at 2.93 and 4 at 3.13 Å)", "Ni": "3 Si at 2.41 Å, 3 Ni at 2.55 Å and 6 Mg (3 at 2.71 and 3 at 2.81 Å)", "Si": "6 Ni at 2.41 Å and 6 Mg at 2.82 Å [icosahedron]"}, "shortest_distances_of_other_pairs_Å": {"Si–Si": 3.97}, "lowest_mixture_of_other_formulas": [{"formula": "Mg6Ni16Si7", "space_group": "Fm-3m", "share_of_atoms": 0.537, "formation_energy_eV_per_atom": -0.534, "structure_is_from": "the Materials Project"}, {"formula": "Mg", "share_of_atoms": 0.333}, {"formula": "Mg3Ni2Si2", "space_group": "Pbcm", "share_of_atoms": 0.13, "formation_energy_eV_per_atom": -0.386, "structure_is_from": "Alexandria"}], "energy_above_that_mixture_meV_per_atom": -26}, "structure": {"origin_choice": 2, "cell": {"a": 11.233}, "sites": [["Mg", "48f", 0.4281, 0.125, 0.125], ["Ni", "32e", 0.2054, 0.2054, 0.2054], ["Si", "16c", 0, 0, 0]], "relaxed_in": "r²SCAN", "before_relaxation": {"source": "a guess, made by putting other elements into another crystal's structure, and relaxing or resizing it with learned potentials", "space_group": "Fd-3m", "origin_choice": 2, "cell": {"a": 11.217}, "sites": [["Mg", "48f", 0.4277, 0.125, 0.125], ["Ni", "32e", 0.2054, 0.2054, 0.2054], ["Si", "16c", 0, 0, 0]]}}, "notes_on_the_results": {"notes": ["The relaxed crystal is itself among the listed phases, one built by analogy with a form of Ni₂Zn₃Si.", "No lower state came from starting with parallel or opposed spins."]}, "run_times": {"relaxation_and_ground_state": ["The learned potential PET-OMat, first guess at the structure, which DFT may not use (24 atoms): 9 s on 4 vCPUs (AMD EPYC).", "r²SCAN single point, 7 runs (24 atoms): from 17 s (5×5×5 k-mesh, light settings) to 57 s (5×5×5 k-mesh, spin-polarised, light settings) on 4 vCPUs (Intel Xeon), summing to 3.7 min.", "r²SCAN single point, 5 runs: from 10 s (24 atoms, 7×7×7 k-mesh) to 24 s (48 atoms, 64 k-points, spin-polarised, light settings) on 16 vCPUs, summing to 81 s.", "r²SCAN relaxation (24 atoms, 5×5×5 k-mesh, 4 steps): 10 s on 16 vCPUs (Intel Xeon).", "r²SCAN single point with band energies (24 atoms, 5×5×5 k-mesh, bands at 47 k-points): 9 s on 16 vCPUs (AMD EPYC).", "Together these used 42 vCPU-minutes."]}}